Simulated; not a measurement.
{"formula": "Cu2CdGeTe4", "space_group": "I-42m", "property": "vacancy", "of": {"defect": "Cd vacancy", "charge": 0}, "method": {"name": "r²SCAN+rVV10 supercell, relaxed in a fixed cell", "program": "dft", "known_error": "In 25 pure metals the vacancy's energy was 0.3 eV from the measured one on average and up to 1.1 eV off, and five vacancies other than O's in compounds with a gap were 0.2 to 1.1 eV too low; no alloy or metallic compound was checked, and of magnetic compounds only two oxides, whose O vacancies were 0.3 and 0.9 eV too high."}, "notes": ["It is in a supercell of 64 atoms that repeats every 12.3 Å.", "In the compound the chemical potential of Cd is at most its element's, and wherever it is lower, the vacancy costs less by as much.", "This functional tends to spread holes that may really be localised, with a distortion and a deep level, and no starting structure was made to localise a single one.", "Only the neutral defect was calculated, though in a crystal with a gap a charged one may cost less.", "The values leave out spin–orbit coupling.", "The remaining notes are on the crystal's structure and ground state.", "r²SCAN+rVV10 puts Cu's and Ag's filled d levels too high, so such a compound's gap is typically 0.6 to 1.1 eV too narrow, and can close.", "With spin–orbit coupling a gap in r²SCAN+rVV10 is usually too narrow, so it needn't be nearer the real one than the gap without."], "caution": "Some of these results are doubtful; see the notes after them.", "values": {"formation_energy_with_its_atom_put_in_its_element_eV": 1.2, "the_same_with_no_atom_moved_eV": 1.67, "element_as": "hcp Cd (space group P6_3/mmc)", "change_of_net_moment_muB": 0.0}, "structure": {"cell": {"a": 6.151, "c": 11.914}, "sites": [["Cu", "4d", 0, 0.5, 0.25], ["Cd", "2a", 0, 0, 0], ["Ge", "2b", 0, 0, 0.5], ["Te", "8i", 0.2359, 0.2359, 0.3623]], "relaxed_in": "r²SCAN+rVV10", "starting_structure": "a calculated one from the Materials Project"}, "ground_state": {"method": "r²SCAN+rVV10", "program": "dft", "energy_above_hull_meV_per_atom": 13, "magnetic_order": "none"}, "notes_on_the_results": {"notes": ["Relaxing moves the nearest atoms: 4 Te by 0.26 Å inwards.", "The crystal's gap in r²SCAN+rVV10 is 0.16 eV, and the vacancy leaves 2.0 holes in the valence band or near it. Electrons or holes crowd the band of so small a cell, and an estimate of that, 0.25 eV, has been taken off the energy. Even so, the vacancy's energy can lie 0.5 eV from a lone one's.", "A learned potential (PET-OMat) gave DFT its first guess, and found no other low minimum by pushing the atoms around this vacancy. Two further starting structures for DFT had a new bond between two of the vacancy's anions. Those gave no clearly lower form."]}, "run_times": {"this_property": ["The learned potential PET-OMat, relaxations of a supercell with a vacancy (63 atoms, 1 defect position): 24 s on 16 vCPUs (AMD EPYC).", "r²SCAN+rVV10 relaxation in a fixed cell, 4 runs (9 k-points): from 75 s (63 atoms, 5 steps) to 2.3 min (63 atoms, 7 steps) on 16 vCPUs (AMD EPYC), summing to 7.0 min.", "r²SCAN+rVV10 single point, 8 runs (63 atoms): from 43 s (9 k-points) to 1.8 min (9 k-points, spin-polarised) on 16 vCPUs (AMD EPYC), summing to 11 min.", "r²SCAN+rVV10 single point (8 atoms, 72 k-points): 12 s on 4 vCPUs (AMD EPYC).", "Together these used 5.0 vCPU-hours.", "Its runs, timed or not, include those on the perfect crystal, but not any shared ones behind its element's energy."]}}